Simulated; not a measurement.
{"formula": "K2EuCuCl6", "space_group": "P-1", "property": "plasma frequency and Fermi velocity", "method": {"name": "r²SCAN+U+rVV10 (U = 3 eV on Cu)", "program": "The DFT code and BoltzTraP2 26.3.1", "known_error": "In our tests on 28 metals, its plasma frequencies missed the measured ones by 13% in the median and were mostly too high, most of all in the magnets Fe and FeSn, at 1.7 and 2.6 times the measured."}, "notes": ["BoltzTraP2 interpolated the bands from 1184 irreducible k-points. The sums over the Fermi surface are at 300 K, without spin–orbit coupling. The plasma frequency is Drude's, unscreened. All electrons are taken to have one mean free path λ, which isn't calculated. Correlations that make electrons heavier are left out.", "These figures depend on the U, and this method can leave a real Mott insulator metallic.", "These are the figures of the magnetic order that is given, and can change much with that order.", "The remaining notes are on the crystal's structure and ground state.", "r²SCAN can make the volume of a compound of divalent Eu 5% too small.", "r²SCAN+U+rVV10 can choose the wrong magnetic order, or give one to a crystal that really has none.", "With a U, an order of the d orbitals can distort a crystal far more than it really does."], "caution": "Some of these results are doubtful; see the notes after them.", "values": {"plasma_frequency_eV": 0.6, "rms_fermi_velocity_1e5_m_per_s": 0.92, "resistivity_times_mean_free_path_1e-16_ohm_m2": 144, "lowest_plasma_frequency_eV": 0.12, "highest_plasma_frequency_eV": 0.83, "resistivity_times_mean_free_path_along_best_axis_1e-16_ohm_m2": 81.3, "resistivity_times_mean_free_path_along_worst_axis_1e-16_ohm_m2": null, "spin_polarisation_of_current_percent": 100}, "structure": {"cell": {"a": 6.893, "b": 7.029, "c": 7.294, "alpha": 118.4, "beta": 117.58, "gamma": 90.43}, "sites": [["K", "2i", 0.2487, 0.7388, 0.4948], ["Eu", "1a", 0, 0, 0], ["Cu", "1e", 0.5, 0.5, 0], ["Cl", "2i", 0.1937, 0.3301, 0.989], ["Cl", "2i", 0.2388, 0.2781, 0.5001], ["Cl", "2i", 0.3512, 0.8145, 0.0351]], "relaxed_in": "r²SCAN+U+rVV10 (U = 3 eV on Cu)", "starting_structure": "a calculated one from the Materials Project"}, "ground_state": {"method": "r²SCAN+U+rVV10", "program": "dft", "energy_above_hull_meV_per_atom": 38, "magnetic_order": "ferrimagnetic", "kind_of_order_is_decided_in_this_method": false}, "notes_on_the_results": {"notes": ["The plasma frequency is 0.83 eV at 17° from [110], 0.62 at 15° from [1−10] and 0.12 normal to the ab plane, with a root mean square of 0.60.", "The resistivity times λ is 81.3 × 10⁻¹⁶ Ω m² at 11° from [110], 128 at 10° from [1−10] and 1400 normal to the ab plane, with a harmonic mean of 144. A product of over 999 isn't given as a value, since it is only rough, and the k-mesh's noise can make it far too low.", "The mean plasma frequency is 0.60 eV for the majority spin and 0.00 eV for the minority spin, which add in squares. In these sums the two spins have 0.43 and 0.00 states per eV and atom. With one relaxation time, the current's spin polarisation is 100%, in favour of the majority spin.", "A plasma frequency under 0.2 eV may be mostly the k-mesh's noise.", "r²SCAN+U+rVV10 puts europium's filled 4f states too high, so the real crystal may be a semiconductor, with no Fermi surface.", "The remaining notes are on the crystal's structure and ground state.", "The crystal's relaxation began in space group Fm-3m with 10 atoms in the primitive cell, and didn't keep that symmetry.", "The magnetic order is undecided, since the lowest states are too close to rank with confidence.", "Against the structure on which the magnetic orders were first compared, the lowest one's relaxation strains the crystal by up to 5.9% and shifts atoms by up to 0.35 Å.", "r²SCAN puts europium's filled 4f states too high, which often closes a gap, and then makes its magnetic order unreliable. In that functional the crystal's electrons nearly fill whole bands, so the real one may well be a semiconductor.", "The search for the ground state has two passes, and its times and messages cover both. That descent is used where it ends clearly lower. The competing phases had no such descent, so a magnetic one may have a lower state too, which would raise the crystal against it.", "The filling of the orbitals can lower the symmetry, and so split sites and k-points that would be equivalent. The space group, polarity and names of k-points here are those of the structure with any slight distortion averaged out."]}, "run_times": {"this_property": ["r²SCAN+U+rVV10 single point with band energies, 6 runs (10 atoms, 7×7×7 k-mesh, spin-polarised): from 48 s (bands at 172 k-points) to 2.1 min (bands at 320 k-points) on 16 vCPUs (Intel Xeon), summing to 7.4 min.", "BoltzTraP2, band interpolation and Boltzmann transport, 3 runs (10 atoms, 4 bands): from 4 s (172 irreducible k-points) to 11 s (1,184 irreducible k-points) on 4 vCPUs (AMD EPYC), summing to 19 s.", "Together these used 2.0 vCPU-hours."]}}